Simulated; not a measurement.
{"series": "Quadrupole couplings: pairs of H in oxygen vacancies in amorphous In–Zn oxide (In:Zn = 1:3)", "what_changes": "the site", "about": "These values are gathered from the members' own records, and the series may have further members that aren't given here. A pair of members is compared in the methods that have both. The methods disagree on it if two put it in opposite orders, each by more than any stated margin, and it's otherwise too close to tell if one is within that margin. Signs are counted likewise. A percentage is null where the mean size is within the margin. Agreement between methods doesn't show that they're right.", "quantities": [{"quantity": "the size of ²H's C_Q at an H on metal at charge 0, in MHz", "methods_and_checks": ["Plane-wave PAW DFT in VASP 6.6.1, with the potentials In_d, Ga_d_GW, Zn, O and H, at 450 eV, in a periodic amorphous cell of about 72 metal atoms, made self-consistent at the one k-point (¼, ¼, ¼). Each run begins with a rough one in PBEsol, which in a charged cell gives a BRMIX warning, as it starts from neutral atoms. Every run is a single point at a structure that r²SCAN relaxed in our DFT code, in a cell that a learned potential had quenched. A defect's structure is a minimum from a search about one site. It needn't be the lowest there, nor its charge the stable one. The cell has one defect for about 100 O, and a uniform background cancels any charge. Its O are matched to the perfect film's by the least movement, which also names any vacant site, and a distance from the defect is from the nearest of that site and its H. r²SCAN and LAK are meta-GGAs, and HSE06 is a screened hybrid. A quadrupole coupling, as NMR sees it, is C_Q = eQV_zz/h, where V_zz is the largest principal value in size of the electric field gradient at the nucleus, with the atoms at rest and no spin. η is that tensor's asymmetry, from 0 to 1, and near 1 the sign of C_Q means little. Q is 2.85783 for ²H, −25.58 for ¹⁷O, 772 for ¹¹⁵In, 107 for ⁷¹Ga and 122 for ⁶⁷Zn, in mb (Pyykkö, Mol. Phys. 116, 1328, 2018), the last good to 8%. The cores are frozen, so their polarisation is left out. The atoms described are any H, any hydroxyl's O, the nearest metal to any H on metal and, where electrons are trapped, the nearby metal or pair of metals whose spheres gain most s electrons in r²SCAN. Beside an H, those must also match the metals that hold the electrons in our DFT code. If that leaves no O or no metal, the most changed one is added, which is that within 4 Å whose 1s level the defect moves most, up or down. In, Ga and Zn count as bonded to O within 2.65, 2.35 and 2.5 Å, and to H within 2.45, 2.2 and 2.25, and H to O within 1.3. Against PySCF's r²SCAN with all electrons in 11 small molecules, the gradients at In, Ga and Zn were on average 10 to 12% too small with the usual potentials, and 2 to 4% with semicore ones, which free the next s and p shells. With either they were about 4% too small at O, and 3% too large at H. In four cells of amorphous InGaZnO₄, semicore potentials raised In's by 10%, Ga's by 9% and Zn's by 4%. No value here is corrected for that. In five defects' cells with the usual potentials, a cutoff of 600 eV or four k-points moved an element's in r²SCAN by under 1% on average. No larger cell was tried, and no second code has repeated a film. Against seven measured couplings of Zn, Ga and O in crystalline oxides and hydroxides, r²SCAN's median miss was 20%, which misses our bar of 15%, LAK's 20% and HSE06's 18%. r²SCAN's were 20 to 26% too small at three Ga, 43% at the one Zn, and up to 17% too large at three O. With semicore potentials, which we tried afterwards, its median miss was 18%. We found none at In or H, or in a film."], "members": [{"member": "cell 1, site 129, H 152 (InZn)", "r²SCAN": 0.07, "LAK": 0.072, "HSE06": 0.073}, {"member": "cell 1, site 129, H 153 (In2)", "r²SCAN": 0.05, "LAK": 0.053, "HSE06": 0.051}, {"member": "cell 2, site 141, H 152 (InZn2)", "r²SCAN": 0.067, "LAK": 0.069, "HSE06": 0.069}, {"member": "cell 2, site 141, H 153 (Zn2)", "r²SCAN": 0.075, "LAK": 0.077, "HSE06": 0.078}, {"member": "cell 3, site 77, H 152 (InZn)", "note": "Its form leaves a lasting rearrangement of the film.", "r²SCAN": 0.076, "LAK": 0.078, "HSE06": 0.079}, {"member": "cell 3, site 77, H 153 (Zn2)", "note": "Its form leaves a lasting rearrangement of the film.", "r²SCAN": 0.051, "LAK": 0.052, "HSE06": 0.052}, {"member": "cell 4, site 100, H 152 (InZn)", "r²SCAN": 0.059, "LAK": 0.061, "HSE06": 0.061}, {"member": "cell 4, site 100, H 153 (Zn2)", "r²SCAN": 0.074, "LAK": 0.076, "HSE06": 0.077}, {"member": "cell 5, site 138, H 152 (InZn)", "r²SCAN": 0.058, "LAK": 0.06, "HSE06": 0.061}, {"member": "cell 5, site 138, H 153 (In2)", "r²SCAN": 0.068, "LAK": 0.071, "HSE06": 0.07}, {"member": "cell 6, site 104, H 152 (Zn2)", "note": "Its form leaves a lasting rearrangement of the film.", "r²SCAN": 0.044, "LAK": 0.046, "HSE06": 0.046}, {"member": "cell 6, site 104, H 153 (Zn2)", "note": "Its form leaves a lasting rearrangement of the film.", "r²SCAN": 0.068, "LAK": 0.07, "HSE06": 0.069}, {"member": "cell 7, site 131, H 152 (InZn2)", "r²SCAN": 0.046, "LAK": 0.047, "HSE06": 0.047}, {"member": "cell 7, site 131, H 153 (Zn2)", "r²SCAN": 0.03, "LAK": 0.031, "HSE06": 0.031}], "agreement": {"margin": 0.002, "all methods": {"on_each_member's_sign": {"agree": 14, "disagree": 0}, "on_each_pair's_order": {"agree": 80, "disagree": 0, "too_close_to_tell": 11}}, "LAK against r²SCAN": {"on_each_member's_sign": {"agree": 14, "disagree": 0}, "on_each_pair's_order": {"agree": 80, "disagree": 0, "too_close_to_tell": 11}, "mean_difference": 0.00193, "mean_absolute_difference_as_percent_of_the_mean_size": 3.2, "mean_absolute_difference_in_changes_between_members_as_percent_of_their_mean_size": 3.9}, "HSE06 against r²SCAN": {"on_each_member's_sign": {"agree": 14, "disagree": 0}, "on_each_pair's_order": {"agree": 80, "disagree": 0, "too_close_to_tell": 11}, "mean_difference": 0.002, "mean_absolute_difference_as_percent_of_the_mean_size": 3.3, "mean_absolute_difference_in_changes_between_members_as_percent_of_their_mean_size": 6.2}}}, {"quantity": "the size of ²H's C_Q at an H on metal at charge +2, in MHz", "methods_and_checks": ["Plane-wave PAW DFT in VASP 6.6.1, with the potentials In_d, Ga_d_GW, Zn, O and H, at 450 eV, in a periodic amorphous cell of about 72 metal atoms, made self-consistent at the one k-point (¼, ¼, ¼). Each run begins with a rough one in PBEsol, which in a charged cell gives a BRMIX warning, as it starts from neutral atoms. Every run is a single point at a structure that r²SCAN relaxed in our DFT code, in a cell that a learned potential had quenched. A defect's structure is a minimum from a search about one site. It needn't be the lowest there, nor its charge the stable one. The cell has one defect for about 100 O, and a uniform background cancels any charge. Its O are matched to the perfect film's by the least movement, which also names any vacant site, and a distance from the defect is from the nearest of that site and its H. r²SCAN and LAK are meta-GGAs, and HSE06 is a screened hybrid. A quadrupole coupling, as NMR sees it, is C_Q = eQV_zz/h, where V_zz is the largest principal value in size of the electric field gradient at the nucleus, with the atoms at rest and no spin. η is that tensor's asymmetry, from 0 to 1, and near 1 the sign of C_Q means little. Q is 2.85783 for ²H, −25.58 for ¹⁷O, 772 for ¹¹⁵In, 107 for ⁷¹Ga and 122 for ⁶⁷Zn, in mb (Pyykkö, Mol. Phys. 116, 1328, 2018), the last good to 8%. The cores are frozen, so their polarisation is left out. The atoms described are any H, any hydroxyl's O, the nearest metal to any H on metal and, where electrons are trapped, the nearby metal or pair of metals whose spheres gain most s electrons in r²SCAN. Beside an H, those must also match the metals that hold the electrons in our DFT code. If that leaves no O or no metal, the most changed one is added, which is that within 4 Å whose 1s level the defect moves most, up or down. In, Ga and Zn count as bonded to O within 2.65, 2.35 and 2.5 Å, and to H within 2.45, 2.2 and 2.25, and H to O within 1.3. Against PySCF's r²SCAN with all electrons in 11 small molecules, the gradients at In, Ga and Zn were on average 10 to 12% too small with the usual potentials, and 2 to 4% with semicore ones, which free the next s and p shells. With either they were about 4% too small at O, and 3% too large at H. In four cells of amorphous InGaZnO₄, semicore potentials raised In's by 10%, Ga's by 9% and Zn's by 4%. No value here is corrected for that. In five defects' cells with the usual potentials, a cutoff of 600 eV or four k-points moved an element's in r²SCAN by under 1% on average. No larger cell was tried, and no second code has repeated a film. Against seven measured couplings of Zn, Ga and O in crystalline oxides and hydroxides, r²SCAN's median miss was 20%, which misses our bar of 15%, LAK's 20% and HSE06's 18%. r²SCAN's were 20 to 26% too small at three Ga, 43% at the one Zn, and up to 17% too large at three O. With semicore potentials, which we tried afterwards, its median miss was 18%. We found none at In or H, or in a film."], "members": [{"member": "cell 1, site 129, H 152 (InZn)", "r²SCAN": 0.052, "LAK": 0.053, "HSE06": 0.054}, {"member": "cell 2, site 141, H 152 (InZn2)", "r²SCAN": 0.043, "LAK": 0.044, "HSE06": 0.045}, {"member": "cell 3, site 77, H 152 (Zn2)", "r²SCAN": 0.049, "LAK": 0.05, "HSE06": 0.05}, {"member": "cell 4, site 100, H 152 (Zn2)", "r²SCAN": 0.038, "LAK": 0.038, "HSE06": 0.039}, {"member": "cell 5, site 138, H 152 (InZn)", "r²SCAN": 0.068, "LAK": 0.07, "HSE06": 0.069}, {"member": "cell 6, site 104, H 152 (Zn3)", "r²SCAN": 0.037, "LAK": 0.038, "HSE06": 0.04}, {"member": "cell 7, site 131, H 152 (InZn2)", "r²SCAN": 0.045, "LAK": 0.047, "HSE06": 0.045}], "agreement": {"margin": 0.002, "all methods": {"on_each_member's_sign": {"agree": 7, "disagree": 0}, "on_each_pair's_order": {"agree": 19, "disagree": 0, "too_close_to_tell": 2}}, "LAK against r²SCAN": {"on_each_member's_sign": {"agree": 7, "disagree": 0}, "on_each_pair's_order": {"agree": 19, "disagree": 0, "too_close_to_tell": 2}, "mean_difference": 0.00114, "mean_absolute_difference_as_percent_of_the_mean_size": 2.4, "mean_absolute_difference_in_changes_between_members_as_percent_of_their_mean_size": 6.3}, "HSE06 against r²SCAN": {"on_each_member's_sign": {"agree": 7, "disagree": 0}, "on_each_pair's_order": {"agree": 19, "disagree": 0, "too_close_to_tell": 2}, "mean_difference": 0.00143, "mean_absolute_difference_as_percent_of_the_mean_size": 3.0, "mean_absolute_difference_in_changes_between_members_as_percent_of_their_mean_size": 9.4}}}, {"quantity": "the size of ²H's C_Q at a hydroxyl's H at charge +2, in MHz", "methods_and_checks": ["Plane-wave PAW DFT in VASP 6.6.1, with the potentials In_d, Ga_d_GW, Zn, O and H, at 450 eV, in a periodic amorphous cell of about 72 metal atoms, made self-consistent at the one k-point (¼, ¼, ¼). Each run begins with a rough one in PBEsol, which in a charged cell gives a BRMIX warning, as it starts from neutral atoms. Every run is a single point at a structure that r²SCAN relaxed in our DFT code, in a cell that a learned potential had quenched. A defect's structure is a minimum from a search about one site. It needn't be the lowest there, nor its charge the stable one. The cell has one defect for about 100 O, and a uniform background cancels any charge. Its O are matched to the perfect film's by the least movement, which also names any vacant site, and a distance from the defect is from the nearest of that site and its H. r²SCAN and LAK are meta-GGAs, and HSE06 is a screened hybrid. A quadrupole coupling, as NMR sees it, is C_Q = eQV_zz/h, where V_zz is the largest principal value in size of the electric field gradient at the nucleus, with the atoms at rest and no spin. η is that tensor's asymmetry, from 0 to 1, and near 1 the sign of C_Q means little. Q is 2.85783 for ²H, −25.58 for ¹⁷O, 772 for ¹¹⁵In, 107 for ⁷¹Ga and 122 for ⁶⁷Zn, in mb (Pyykkö, Mol. Phys. 116, 1328, 2018), the last good to 8%. The cores are frozen, so their polarisation is left out. The atoms described are any H, any hydroxyl's O, the nearest metal to any H on metal and, where electrons are trapped, the nearby metal or pair of metals whose spheres gain most s electrons in r²SCAN. Beside an H, those must also match the metals that hold the electrons in our DFT code. If that leaves no O or no metal, the most changed one is added, which is that within 4 Å whose 1s level the defect moves most, up or down. In, Ga and Zn count as bonded to O within 2.65, 2.35 and 2.5 Å, and to H within 2.45, 2.2 and 2.25, and H to O within 1.3. Against PySCF's r²SCAN with all electrons in 11 small molecules, the gradients at In, Ga and Zn were on average 10 to 12% too small with the usual potentials, and 2 to 4% with semicore ones, which free the next s and p shells. With either they were about 4% too small at O, and 3% too large at H. In four cells of amorphous InGaZnO₄, semicore potentials raised In's by 10%, Ga's by 9% and Zn's by 4%. No value here is corrected for that. In five defects' cells with the usual potentials, a cutoff of 600 eV or four k-points moved an element's in r²SCAN by under 1% on average. No larger cell was tried, and no second code has repeated a film. Against seven measured couplings of Zn, Ga and O in crystalline oxides and hydroxides, r²SCAN's median miss was 20%, which misses our bar of 15%, LAK's 20% and HSE06's 18%. r²SCAN's were 20 to 26% too small at three Ga, 43% at the one Zn, and up to 17% too large at three O. With semicore potentials, which we tried afterwards, its median miss was 18%. We found none at In or H, or in a film."], "members": [{"member": "cell 1, site 129, H 153 (InZn2)", "r²SCAN": 0.267, "LAK": 0.266, "HSE06": 0.268}, {"member": "cell 2, site 141, H 153 (InZn2)", "r²SCAN": 0.171, "LAK": 0.168, "HSE06": 0.171}, {"member": "cell 3, site 77, H 153 (InZn3)", "r²SCAN": 0.219, "LAK": 0.216, "HSE06": 0.219}, {"member": "cell 4, site 100, H 153 (InZn2)", "r²SCAN": 0.276, "LAK": 0.275, "HSE06": 0.277}, {"member": "cell 5, site 138, H 153 (Zn3)", "r²SCAN": 0.295, "LAK": 0.296, "HSE06": 0.297}, {"member": "cell 6, site 104, H 153 (Zn3)", "r²SCAN": 0.216, "LAK": 0.214, "HSE06": 0.216}, {"member": "cell 7, site 131, H 153 (In2Zn)", "r²SCAN": 0.291, "LAK": 0.291, "HSE06": 0.293}], "agreement": {"margin": 0.002, "all methods": {"on_each_member's_sign": {"agree": 7, "disagree": 0}, "on_each_pair's_order": {"agree": 20, "disagree": 0, "too_close_to_tell": 1}}, "LAK against r²SCAN": {"on_each_member's_sign": {"agree": 7, "disagree": 0}, "on_each_pair's_order": {"agree": 20, "disagree": 0, "too_close_to_tell": 1}, "mean_difference": -0.00129, "mean_absolute_difference_as_percent_of_the_mean_size": 0.6, "mean_absolute_difference_in_changes_between_members_as_percent_of_their_mean_size": 3.3}, "HSE06 against r²SCAN": {"on_each_member's_sign": {"agree": 7, "disagree": 0}, "on_each_pair's_order": {"agree": 21, "disagree": 0}, "mean_difference": 0.000857, "mean_absolute_difference_as_percent_of_the_mean_size": 0.3, "mean_absolute_difference_in_changes_between_members_as_percent_of_their_mean_size": 1.9}}}, {"quantity": "the size of ¹¹⁵In's C_Q at the nearest metal to an H on metal at charge 0, in MHz", "methods_and_checks": ["Plane-wave PAW DFT in VASP 6.6.1, with the potentials In_d, Ga_d_GW, Zn, O and H, at 450 eV, in a periodic amorphous cell of about 72 metal atoms, made self-consistent at the one k-point (¼, ¼, ¼). Each run begins with a rough one in PBEsol, which in a charged cell gives a BRMIX warning, as it starts from neutral atoms. Every run is a single point at a structure that r²SCAN relaxed in our DFT code, in a cell that a learned potential had quenched. A defect's structure is a minimum from a search about one site. It needn't be the lowest there, nor its charge the stable one. The cell has one defect for about 100 O, and a uniform background cancels any charge. Its O are matched to the perfect film's by the least movement, which also names any vacant site, and a distance from the defect is from the nearest of that site and its H. r²SCAN and LAK are meta-GGAs, and HSE06 is a screened hybrid. A quadrupole coupling, as NMR sees it, is C_Q = eQV_zz/h, where V_zz is the largest principal value in size of the electric field gradient at the nucleus, with the atoms at rest and no spin. η is that tensor's asymmetry, from 0 to 1, and near 1 the sign of C_Q means little. Q is 2.85783 for ²H, −25.58 for ¹⁷O, 772 for ¹¹⁵In, 107 for ⁷¹Ga and 122 for ⁶⁷Zn, in mb (Pyykkö, Mol. Phys. 116, 1328, 2018), the last good to 8%. The cores are frozen, so their polarisation is left out. The atoms described are any H, any hydroxyl's O, the nearest metal to any H on metal and, where electrons are trapped, the nearby metal or pair of metals whose spheres gain most s electrons in r²SCAN. Beside an H, those must also match the metals that hold the electrons in our DFT code. If that leaves no O or no metal, the most changed one is added, which is that within 4 Å whose 1s level the defect moves most, up or down. In, Ga and Zn count as bonded to O within 2.65, 2.35 and 2.5 Å, and to H within 2.45, 2.2 and 2.25, and H to O within 1.3. Against PySCF's r²SCAN with all electrons in 11 small molecules, the gradients at In, Ga and Zn were on average 10 to 12% too small with the usual potentials, and 2 to 4% with semicore ones, which free the next s and p shells. With either they were about 4% too small at O, and 3% too large at H. In four cells of amorphous InGaZnO₄, semicore potentials raised In's by 10%, Ga's by 9% and Zn's by 4%. No value here is corrected for that. In five defects' cells with the usual potentials, a cutoff of 600 eV or four k-points moved an element's in r²SCAN by under 1% on average. No larger cell was tried, and no second code has repeated a film. Against seven measured couplings of Zn, Ga and O in crystalline oxides and hydroxides, r²SCAN's median miss was 20%, which misses our bar of 15%, LAK's 20% and HSE06's 18%. r²SCAN's were 20 to 26% too small at three Ga, 43% at the one Zn, and up to 17% too large at three O. With semicore potentials, which we tried afterwards, its median miss was 18%. We found none at In or H, or in a film."], "members": [{"member": "cell 1, site 129, In 17 (4 O and 1 H)", "r²SCAN": 283.0, "LAK": 282.0, "HSE06": 293.0}, {"member": "cell 5, site 138, In 1 (3 O and 2 H)", "r²SCAN": 235.0, "LAK": 235.0, "HSE06": 243.0}, {"member": "cell 7, site 131, In 13 (4 O and 1 H)", "r²SCAN": 177.0, "LAK": 177.0, "HSE06": 186.0}], "agreement": {"margin": 2.0, "all methods": {"on_each_member's_sign": {"agree": 3, "disagree": 0}, "on_each_pair's_order": {"agree": 3, "disagree": 0}}, "LAK against r²SCAN": {"on_each_member's_sign": {"agree": 3, "disagree": 0}, "on_each_pair's_order": {"agree": 3, "disagree": 0}, "mean_difference": -0.333, "mean_absolute_difference_as_percent_of_the_mean_size": 0.1, "mean_absolute_difference_in_changes_between_members_as_percent_of_their_mean_size": 0.9}, "HSE06 against r²SCAN": {"on_each_member's_sign": {"agree": 3, "disagree": 0}, "on_each_pair's_order": {"agree": 3, "disagree": 0}, "mean_difference": 9.0, "mean_absolute_difference_as_percent_of_the_mean_size": 3.9, "mean_absolute_difference_in_changes_between_members_as_percent_of_their_mean_size": 1.9}}}, {"quantity": "the size of ¹⁷O's C_Q at the most changed O within 4 Å at charge 0, in MHz", "methods_and_checks": ["Plane-wave PAW DFT in VASP 6.6.1, with the potentials In_d, Ga_d_GW, Zn, O and H, at 450 eV, in a periodic amorphous cell of about 72 metal atoms, made self-consistent at the one k-point (¼, ¼, ¼). Each run begins with a rough one in PBEsol, which in a charged cell gives a BRMIX warning, as it starts from neutral atoms. Every run is a single point at a structure that r²SCAN relaxed in our DFT code, in a cell that a learned potential had quenched. A defect's structure is a minimum from a search about one site. It needn't be the lowest there, nor its charge the stable one. The cell has one defect for about 100 O, and a uniform background cancels any charge. Its O are matched to the perfect film's by the least movement, which also names any vacant site, and a distance from the defect is from the nearest of that site and its H. r²SCAN and LAK are meta-GGAs, and HSE06 is a screened hybrid. A quadrupole coupling, as NMR sees it, is C_Q = eQV_zz/h, where V_zz is the largest principal value in size of the electric field gradient at the nucleus, with the atoms at rest and no spin. η is that tensor's asymmetry, from 0 to 1, and near 1 the sign of C_Q means little. Q is 2.85783 for ²H, −25.58 for ¹⁷O, 772 for ¹¹⁵In, 107 for ⁷¹Ga and 122 for ⁶⁷Zn, in mb (Pyykkö, Mol. Phys. 116, 1328, 2018), the last good to 8%. The cores are frozen, so their polarisation is left out. The atoms described are any H, any hydroxyl's O, the nearest metal to any H on metal and, where electrons are trapped, the nearby metal or pair of metals whose spheres gain most s electrons in r²SCAN. Beside an H, those must also match the metals that hold the electrons in our DFT code. If that leaves no O or no metal, the most changed one is added, which is that within 4 Å whose 1s level the defect moves most, up or down. In, Ga and Zn count as bonded to O within 2.65, 2.35 and 2.5 Å, and to H within 2.45, 2.2 and 2.25, and H to O within 1.3. Against PySCF's r²SCAN with all electrons in 11 small molecules, the gradients at In, Ga and Zn were on average 10 to 12% too small with the usual potentials, and 2 to 4% with semicore ones, which free the next s and p shells. With either they were about 4% too small at O, and 3% too large at H. In four cells of amorphous InGaZnO₄, semicore potentials raised In's by 10%, Ga's by 9% and Zn's by 4%. No value here is corrected for that. In five defects' cells with the usual potentials, a cutoff of 600 eV or four k-points moved an element's in r²SCAN by under 1% on average. No larger cell was tried, and no second code has repeated a film. Against seven measured couplings of Zn, Ga and O in crystalline oxides and hydroxides, r²SCAN's median miss was 20%, which misses our bar of 15%, LAK's 20% and HSE06's 18%. r²SCAN's were 20 to 26% too small at three Ga, 43% at the one Zn, and up to 17% too large at three O. With semicore potentials, which we tried afterwards, its median miss was 18%. We found none at In or H, or in a film."], "members": [{"member": "cell 1, site 129, O 120 (In2Zn2)", "r²SCAN": 3.39, "LAK": 3.27, "HSE06": 3.56}, {"member": "cell 2, site 141, O 136 (InZn2)", "r²SCAN": 5.01, "LAK": 4.71, "HSE06": 5.14}, {"member": "cell 3, site 77, O 113 (Zn4)", "note": "Its form leaves a lasting rearrangement of the film.", "r²SCAN": 4.02, "LAK": 3.77, "HSE06": 4.17}, {"member": "cell 4, site 100, O 96 (InZn3)", "r²SCAN": 4.78, "LAK": 4.52, "HSE06": 4.94}, {"member": "cell 5, site 138, O 73 (InZn2)", "r²SCAN": 5.14, "LAK": 4.88, "HSE06": 5.31}, {"member": "cell 6, site 104, O 100 (Zn4)", "note": "Its form leaves a lasting rearrangement of the film.", "r²SCAN": 2.75, "LAK": 2.69, "HSE06": 2.85}, {"member": "cell 7, site 131, O 106 (Zn4)", "r²SCAN": 0.94, "LAK": 1.03, "HSE06": 0.93}], "agreement": {"margin": 0.02, "all methods": {"on_each_member's_sign": {"agree": 7, "disagree": 0}, "on_each_pair's_order": {"agree": 21, "disagree": 0}}, "LAK against r²SCAN": {"on_each_member's_sign": {"agree": 7, "disagree": 0}, "on_each_pair's_order": {"agree": 21, "disagree": 0}, "mean_difference": -0.166, "mean_absolute_difference_as_percent_of_the_mean_size": 5.1, "mean_absolute_difference_in_changes_between_members_as_percent_of_their_mean_size": 9.2}, "HSE06 against r²SCAN": {"on_each_member's_sign": {"agree": 7, "disagree": 0}, "on_each_pair's_order": {"agree": 21, "disagree": 0}, "mean_difference": 0.124, "mean_absolute_difference_as_percent_of_the_mean_size": 3.4, "mean_absolute_difference_in_changes_between_members_as_percent_of_their_mean_size": 3.8}}}, {"quantity": "the size of ¹⁷O's C_Q at a hydroxyl's O at charge +2, in MHz", "methods_and_checks": ["Plane-wave PAW DFT in VASP 6.6.1, with the potentials In_d, Ga_d_GW, Zn, O and H, at 450 eV, in a periodic amorphous cell of about 72 metal atoms, made self-consistent at the one k-point (¼, ¼, ¼). Each run begins with a rough one in PBEsol, which in a charged cell gives a BRMIX warning, as it starts from neutral atoms. Every run is a single point at a structure that r²SCAN relaxed in our DFT code, in a cell that a learned potential had quenched. A defect's structure is a minimum from a search about one site. It needn't be the lowest there, nor its charge the stable one. The cell has one defect for about 100 O, and a uniform background cancels any charge. Its O are matched to the perfect film's by the least movement, which also names any vacant site, and a distance from the defect is from the nearest of that site and its H. r²SCAN and LAK are meta-GGAs, and HSE06 is a screened hybrid. A quadrupole coupling, as NMR sees it, is C_Q = eQV_zz/h, where V_zz is the largest principal value in size of the electric field gradient at the nucleus, with the atoms at rest and no spin. η is that tensor's asymmetry, from 0 to 1, and near 1 the sign of C_Q means little. Q is 2.85783 for ²H, −25.58 for ¹⁷O, 772 for ¹¹⁵In, 107 for ⁷¹Ga and 122 for ⁶⁷Zn, in mb (Pyykkö, Mol. Phys. 116, 1328, 2018), the last good to 8%. The cores are frozen, so their polarisation is left out. The atoms described are any H, any hydroxyl's O, the nearest metal to any H on metal and, where electrons are trapped, the nearby metal or pair of metals whose spheres gain most s electrons in r²SCAN. Beside an H, those must also match the metals that hold the electrons in our DFT code. If that leaves no O or no metal, the most changed one is added, which is that within 4 Å whose 1s level the defect moves most, up or down. In, Ga and Zn count as bonded to O within 2.65, 2.35 and 2.5 Å, and to H within 2.45, 2.2 and 2.25, and H to O within 1.3. Against PySCF's r²SCAN with all electrons in 11 small molecules, the gradients at In, Ga and Zn were on average 10 to 12% too small with the usual potentials, and 2 to 4% with semicore ones, which free the next s and p shells. With either they were about 4% too small at O, and 3% too large at H. In four cells of amorphous InGaZnO₄, semicore potentials raised In's by 10%, Ga's by 9% and Zn's by 4%. No value here is corrected for that. In five defects' cells with the usual potentials, a cutoff of 600 eV or four k-points moved an element's in r²SCAN by under 1% on average. No larger cell was tried, and no second code has repeated a film. Against seven measured couplings of Zn, Ga and O in crystalline oxides and hydroxides, r²SCAN's median miss was 20%, which misses our bar of 15%, LAK's 20% and HSE06's 18%. r²SCAN's were 20 to 26% too small at three Ga, 43% at the one Zn, and up to 17% too large at three O. With semicore potentials, which we tried afterwards, its median miss was 18%. We found none at In or H, or in a film."], "members": [{"member": "cell 1, site 129, O 74 (InZn2)", "r²SCAN": 5.79, "LAK": 6.12, "HSE06": 5.84}, {"member": "cell 2, site 141, O 137 (InZn2)", "r²SCAN": 4.1, "LAK": 4.33, "HSE06": 4.11}, {"member": "cell 3, site 77, O 150 (InZn3)", "r²SCAN": 5.4, "LAK": 5.68, "HSE06": 5.46}, {"member": "cell 4, site 100, O 96 (InZn2)", "r²SCAN": 5.47, "LAK": 5.8, "HSE06": 5.5}, {"member": "cell 5, site 138, O 148 (Zn3)", "r²SCAN": 6.38, "LAK": 6.67, "HSE06": 6.41}, {"member": "cell 6, site 104, O 119 (Zn3)", "r²SCAN": 4.48, "LAK": 4.76, "HSE06": 4.56}, {"member": "cell 7, site 131, O 86 (In2Zn)", "r²SCAN": 6.29, "LAK": 6.64, "HSE06": 6.29}], "agreement": {"margin": 0.02, "all methods": {"on_each_member's_sign": {"agree": 7, "disagree": 0}, "on_each_pair's_order": {"agree": 21, "disagree": 0}}, "LAK against r²SCAN": {"on_each_member's_sign": {"agree": 7, "disagree": 0}, "on_each_pair's_order": {"agree": 21, "disagree": 0}, "mean_difference": 0.299, "mean_absolute_difference_as_percent_of_the_mean_size": 5.5, "mean_absolute_difference_in_changes_between_members_as_percent_of_their_mean_size": 4.7}, "HSE06 against r²SCAN": {"on_each_member's_sign": {"agree": 7, "disagree": 0}, "on_each_pair's_order": {"agree": 21, "disagree": 0}, "mean_difference": 0.0371, "mean_absolute_difference_as_percent_of_the_mean_size": 0.7, "mean_absolute_difference_in_changes_between_members_as_percent_of_their_mean_size": 3.3}}}, {"quantity": "the size of ⁶⁷Zn's C_Q at the nearest metal to an H on metal at charge 0, in MHz", "methods_and_checks": ["Plane-wave PAW DFT in VASP 6.6.1, with the potentials In_d, Ga_d_GW, Zn, O and H, at 450 eV, in a periodic amorphous cell of about 72 metal atoms, made self-consistent at the one k-point (¼, ¼, ¼). Each run begins with a rough one in PBEsol, which in a charged cell gives a BRMIX warning, as it starts from neutral atoms. Every run is a single point at a structure that r²SCAN relaxed in our DFT code, in a cell that a learned potential had quenched. A defect's structure is a minimum from a search about one site. It needn't be the lowest there, nor its charge the stable one. The cell has one defect for about 100 O, and a uniform background cancels any charge. Its O are matched to the perfect film's by the least movement, which also names any vacant site, and a distance from the defect is from the nearest of that site and its H. r²SCAN and LAK are meta-GGAs, and HSE06 is a screened hybrid. A quadrupole coupling, as NMR sees it, is C_Q = eQV_zz/h, where V_zz is the largest principal value in size of the electric field gradient at the nucleus, with the atoms at rest and no spin. η is that tensor's asymmetry, from 0 to 1, and near 1 the sign of C_Q means little. Q is 2.85783 for ²H, −25.58 for ¹⁷O, 772 for ¹¹⁵In, 107 for ⁷¹Ga and 122 for ⁶⁷Zn, in mb (Pyykkö, Mol. Phys. 116, 1328, 2018), the last good to 8%. The cores are frozen, so their polarisation is left out. The atoms described are any H, any hydroxyl's O, the nearest metal to any H on metal and, where electrons are trapped, the nearby metal or pair of metals whose spheres gain most s electrons in r²SCAN. Beside an H, those must also match the metals that hold the electrons in our DFT code. If that leaves no O or no metal, the most changed one is added, which is that within 4 Å whose 1s level the defect moves most, up or down. In, Ga and Zn count as bonded to O within 2.65, 2.35 and 2.5 Å, and to H within 2.45, 2.2 and 2.25, and H to O within 1.3. Against PySCF's r²SCAN with all electrons in 11 small molecules, the gradients at In, Ga and Zn were on average 10 to 12% too small with the usual potentials, and 2 to 4% with semicore ones, which free the next s and p shells. With either they were about 4% too small at O, and 3% too large at H. In four cells of amorphous InGaZnO₄, semicore potentials raised In's by 10%, Ga's by 9% and Zn's by 4%. No value here is corrected for that. In five defects' cells with the usual potentials, a cutoff of 600 eV or four k-points moved an element's in r²SCAN by under 1% on average. No larger cell was tried, and no second code has repeated a film. Against seven measured couplings of Zn, Ga and O in crystalline oxides and hydroxides, r²SCAN's median miss was 20%, which misses our bar of 15%, LAK's 20% and HSE06's 18%. r²SCAN's were 20 to 26% too small at three Ga, 43% at the one Zn, and up to 17% too large at three O. With semicore potentials, which we tried afterwards, its median miss was 18%. We found none at In or H, or in a film."], "members": [{"member": "cell 1, site 129, Zn 24 (3 O and 1 H)", "r²SCAN": 20.8, "LAK": 21.0, "HSE06": 21.7}, {"member": "cell 2, site 141, Zn 18 (3 O and 1 H)", "r²SCAN": 14.0, "LAK": 14.4, "HSE06": 14.6}, {"member": "cell 2, site 141, Zn 56 (3 O and 1 H)", "r²SCAN": 18.5, "LAK": 18.9, "HSE06": 19.1}, {"member": "cell 3, site 77, Zn 39 (3 O and 1 H)", "note": "Its form leaves a lasting rearrangement of the film.", "r²SCAN": 30.3, "LAK": 31.0, "HSE06": 30.8}, {"member": "cell 3, site 77, Zn 52 (3 O and 1 H)", "note": "Its form leaves a lasting rearrangement of the film.", "r²SCAN": 17.9, "LAK": 18.3, "HSE06": 18.4}, {"member": "cell 4, site 100, Zn 18 (4 O and 1 H)", "r²SCAN": 16.6, "LAK": 17.2, "HSE06": 17.3}, {"member": "cell 4, site 100, Zn 49 (3 O and 1 H)", "r²SCAN": 19.6, "LAK": 20.1, "HSE06": 20.0}, {"member": "cell 5, site 138, Zn 55 (3 O and 1 H)", "r²SCAN": 21.0, "LAK": 21.5, "HSE06": 21.8}, {"member": "cell 6, site 104, Zn 44 (2 O and 2 H)", "note": "Its form leaves a lasting rearrangement of the film.", "r²SCAN": 14.6, "LAK": 14.7, "HSE06": 15.1}, {"member": "cell 6, site 104, Zn 62 (3 O and 1 H)", "note": "Its form leaves a lasting rearrangement of the film.", "r²SCAN": 8.1, "LAK": 8.4, "HSE06": 8.5}, {"member": "cell 7, site 131, Zn 65 (3 O and 1 H)", "r²SCAN": 12.8, "LAK": 13.1, "HSE06": 13.2}], "agreement": {"margin": 0.2, "all methods": {"on_each_member's_sign": {"agree": 11, "disagree": 0}, "on_each_pair's_order": {"agree": 54, "disagree": 0, "too_close_to_tell": 1}}, "LAK against r²SCAN": {"on_each_member's_sign": {"agree": 11, "disagree": 0}, "on_each_pair's_order": {"agree": 54, "disagree": 0, "too_close_to_tell": 1}, "mean_difference": 0.4, "mean_absolute_difference_as_percent_of_the_mean_size": 2.3, "mean_absolute_difference_in_changes_between_members_as_percent_of_their_mean_size": 3.2}, "HSE06 against r²SCAN": {"on_each_member's_sign": {"agree": 11, "disagree": 0}, "on_each_pair's_order": {"agree": 54, "disagree": 0, "too_close_to_tell": 1}, "mean_difference": 0.573, "mean_absolute_difference_as_percent_of_the_mean_size": 3.2, "mean_absolute_difference_in_changes_between_members_as_percent_of_their_mean_size": 3.0}}}, {"quantity": "the size of ⁶⁷Zn's C_Q at the nearest metal to an H on metal at charge +2, in MHz", "methods_and_checks": ["Plane-wave PAW DFT in VASP 6.6.1, with the potentials In_d, Ga_d_GW, Zn, O and H, at 450 eV, in a periodic amorphous cell of about 72 metal atoms, made self-consistent at the one k-point (¼, ¼, ¼). Each run begins with a rough one in PBEsol, which in a charged cell gives a BRMIX warning, as it starts from neutral atoms. Every run is a single point at a structure that r²SCAN relaxed in our DFT code, in a cell that a learned potential had quenched. A defect's structure is a minimum from a search about one site. It needn't be the lowest there, nor its charge the stable one. The cell has one defect for about 100 O, and a uniform background cancels any charge. Its O are matched to the perfect film's by the least movement, which also names any vacant site, and a distance from the defect is from the nearest of that site and its H. r²SCAN and LAK are meta-GGAs, and HSE06 is a screened hybrid. A quadrupole coupling, as NMR sees it, is C_Q = eQV_zz/h, where V_zz is the largest principal value in size of the electric field gradient at the nucleus, with the atoms at rest and no spin. η is that tensor's asymmetry, from 0 to 1, and near 1 the sign of C_Q means little. Q is 2.85783 for ²H, −25.58 for ¹⁷O, 772 for ¹¹⁵In, 107 for ⁷¹Ga and 122 for ⁶⁷Zn, in mb (Pyykkö, Mol. Phys. 116, 1328, 2018), the last good to 8%. The cores are frozen, so their polarisation is left out. The atoms described are any H, any hydroxyl's O, the nearest metal to any H on metal and, where electrons are trapped, the nearby metal or pair of metals whose spheres gain most s electrons in r²SCAN. Beside an H, those must also match the metals that hold the electrons in our DFT code. If that leaves no O or no metal, the most changed one is added, which is that within 4 Å whose 1s level the defect moves most, up or down. In, Ga and Zn count as bonded to O within 2.65, 2.35 and 2.5 Å, and to H within 2.45, 2.2 and 2.25, and H to O within 1.3. Against PySCF's r²SCAN with all electrons in 11 small molecules, the gradients at In, Ga and Zn were on average 10 to 12% too small with the usual potentials, and 2 to 4% with semicore ones, which free the next s and p shells. With either they were about 4% too small at O, and 3% too large at H. In four cells of amorphous InGaZnO₄, semicore potentials raised In's by 10%, Ga's by 9% and Zn's by 4%. No value here is corrected for that. In five defects' cells with the usual potentials, a cutoff of 600 eV or four k-points moved an element's in r²SCAN by under 1% on average. No larger cell was tried, and no second code has repeated a film. Against seven measured couplings of Zn, Ga and O in crystalline oxides and hydroxides, r²SCAN's median miss was 20%, which misses our bar of 15%, LAK's 20% and HSE06's 18%. r²SCAN's were 20 to 26% too small at three Ga, 43% at the one Zn, and up to 17% too large at three O. With semicore potentials, which we tried afterwards, its median miss was 18%. We found none at In or H, or in a film."], "members": [{"member": "cell 1, site 129, Zn 24 (3 O and 1 H)", "r²SCAN": 24.4, "LAK": 24.7, "HSE06": 24.9}, {"member": "cell 2, site 141, Zn 56 (3 O and 1 H)", "r²SCAN": 10.8, "LAK": 11.2, "HSE06": 11.6}, {"member": "cell 3, site 77, Zn 52 (3 O and 1 H)", "r²SCAN": 14.8, "LAK": 15.2, "HSE06": 15.4}, {"member": "cell 4, site 100, Zn 49 (3 O and 1 H)", "r²SCAN": 16.9, "LAK": 17.3, "HSE06": 17.4}, {"member": "cell 6, site 104, Zn 62 (3 O and 1 H)", "r²SCAN": 12.2, "LAK": 12.2, "HSE06": 12.5}], "agreement": {"margin": 0.2, "all methods": {"on_each_member's_sign": {"agree": 5, "disagree": 0}, "on_each_pair's_order": {"agree": 10, "disagree": 0}}, "LAK against r²SCAN": {"on_each_member's_sign": {"agree": 5, "disagree": 0}, "on_each_pair's_order": {"agree": 10, "disagree": 0}, "mean_difference": 0.3, "mean_absolute_difference_as_percent_of_the_mean_size": 1.9, "mean_absolute_difference_in_changes_between_members_as_percent_of_their_mean_size": 2.8}, "HSE06 against r²SCAN": {"on_each_member's_sign": {"agree": 5, "disagree": 0}, "on_each_pair's_order": {"agree": 10, "disagree": 0}, "mean_difference": 0.54, "mean_absolute_difference_as_percent_of_the_mean_size": 3.4, "mean_absolute_difference_in_changes_between_members_as_percent_of_their_mean_size": 3.4}}}, {"quantity": "the size of ¹¹⁵In's C_Q at the nearest metal to an H on metal at charge +2, in MHz", "methods_and_checks": ["Plane-wave PAW DFT in VASP 6.6.1, with the potentials In_d, Ga_d_GW, Zn, O and H, at 450 eV, in a periodic amorphous cell of about 72 metal atoms, made self-consistent at the one k-point (¼, ¼, ¼). Each run begins with a rough one in PBEsol, which in a charged cell gives a BRMIX warning, as it starts from neutral atoms. Every run is a single point at a structure that r²SCAN relaxed in our DFT code, in a cell that a learned potential had quenched. A defect's structure is a minimum from a search about one site. It needn't be the lowest there, nor its charge the stable one. The cell has one defect for about 100 O, and a uniform background cancels any charge. Its O are matched to the perfect film's by the least movement, which also names any vacant site, and a distance from the defect is from the nearest of that site and its H. r²SCAN and LAK are meta-GGAs, and HSE06 is a screened hybrid. A quadrupole coupling, as NMR sees it, is C_Q = eQV_zz/h, where V_zz is the largest principal value in size of the electric field gradient at the nucleus, with the atoms at rest and no spin. η is that tensor's asymmetry, from 0 to 1, and near 1 the sign of C_Q means little. Q is 2.85783 for ²H, −25.58 for ¹⁷O, 772 for ¹¹⁵In, 107 for ⁷¹Ga and 122 for ⁶⁷Zn, in mb (Pyykkö, Mol. Phys. 116, 1328, 2018), the last good to 8%. The cores are frozen, so their polarisation is left out. The atoms described are any H, any hydroxyl's O, the nearest metal to any H on metal and, where electrons are trapped, the nearby metal or pair of metals whose spheres gain most s electrons in r²SCAN. Beside an H, those must also match the metals that hold the electrons in our DFT code. If that leaves no O or no metal, the most changed one is added, which is that within 4 Å whose 1s level the defect moves most, up or down. In, Ga and Zn count as bonded to O within 2.65, 2.35 and 2.5 Å, and to H within 2.45, 2.2 and 2.25, and H to O within 1.3. Against PySCF's r²SCAN with all electrons in 11 small molecules, the gradients at In, Ga and Zn were on average 10 to 12% too small with the usual potentials, and 2 to 4% with semicore ones, which free the next s and p shells. With either they were about 4% too small at O, and 3% too large at H. In four cells of amorphous InGaZnO₄, semicore potentials raised In's by 10%, Ga's by 9% and Zn's by 4%. No value here is corrected for that. In five defects' cells with the usual potentials, a cutoff of 600 eV or four k-points moved an element's in r²SCAN by under 1% on average. No larger cell was tried, and no second code has repeated a film. Against seven measured couplings of Zn, Ga and O in crystalline oxides and hydroxides, r²SCAN's median miss was 20%, which misses our bar of 15%, LAK's 20% and HSE06's 18%. r²SCAN's were 20 to 26% too small at three Ga, 43% at the one Zn, and up to 17% too large at three O. With semicore potentials, which we tried afterwards, its median miss was 18%. We found none at In or H, or in a film."], "members": [{"member": "cell 5, site 138, In 1 (4 O and 1 H)", "r²SCAN": 258.0, "LAK": 257.0, "HSE06": 270.0}, {"member": "cell 7, site 131, In 13 (4 O and 1 H)", "r²SCAN": 258.0, "LAK": 260.0, "HSE06": 272.0}], "agreement": {"margin": 2.0, "all methods": {"on_each_member's_sign": {"agree": 2, "disagree": 0}, "on_each_pair's_order": {"agree": 0, "disagree": 0, "too_close_to_tell": 1}}, "LAK against r²SCAN": {"on_each_member's_sign": {"agree": 2, "disagree": 0}, "on_each_pair's_order": {"agree": 0, "disagree": 0, "too_close_to_tell": 1}, "mean_difference": 0.5, "mean_absolute_difference_as_percent_of_the_mean_size": 0.6, "mean_absolute_difference_in_changes_between_members_as_percent_of_their_mean_size": null}, "HSE06 against r²SCAN": {"on_each_member's_sign": {"agree": 2, "disagree": 0}, "on_each_pair's_order": {"agree": 0, "disagree": 0, "too_close_to_tell": 1}, "mean_difference": 13.0, "mean_absolute_difference_as_percent_of_the_mean_size": 5.0, "mean_absolute_difference_in_changes_between_members_as_percent_of_their_mean_size": null}}}]}